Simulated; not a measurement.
{"formula": "Ti3AlN", "space_group": "Pm-3m", "property": "surface energy and work function", "of": {"face": "(1 0 0)", "terminations": ["Ti2N, with TiAl at 2.06 Å beneath it as cut", "TiAl, with Ti2N at 2.06 Å beneath it as cut"]}, "method": {"name": "r²SCAN on a slab", "program": "dft", "known_error": "In our r²SCAN tests, work functions were 0.2 eV too low on average and up to 0.7 (37 faces of 16 crystals), and five elements' mean surface energies within 21% of measurement; compounds' are untested."}, "notes": ["The surface stress is rough: in our test on one face of a metal, it went from 0.8 to 1.9 N/m with the mesh and the thickness.", "The cut breaks 23.7 Ti–Al (2.91 Å), 23.7 Ti–Ti (2.91 Å) and 5.9 Ti–N (2.06 Å) bonds per nm², for the two new faces together.", "The slab's two sides differ, so its energy and stress are their means, and any pair of numbers is in the order of the terminations.", "The slab is bare and stoichiometric. A learned potential (PET-OMat) chose its cut and starting positions, from which r²SCAN relaxed it, with its middle held. A reconstruction may have been missed, and no other thickness was tried.", "The remaining notes are on the crystal's structure and ground state.", "A real form can lie above another if it is made at high pressure or temperature. DFT can also misrank two forms, as r²SCAN puts rutile above anatase, and hcp Co above bcc."], "values": {"mean_surface_energy_J_per_m2": 1.8, "work_function_eV": [3.69, 4.04], "mean_tensile_surface_stress_averaged_over_directions_N_per_m": 2.7, "outer_atoms_move_out_from_slab_middle_A": [{"Ti": -0.16, "N": 0.16}, {"Ti": -0.06, "Al": -0.09}]}, "structure": {"cell": {"a": 4.111}, "sites": [["Ti", "3c", 0, 0.5, 0.5], ["Al", "1a", 0, 0, 0], ["N", "1b", 0.5, 0.5, 0.5]], "relaxed_in": "r²SCAN", "starting_structure": "a calculated one from the Materials Project", "slab": {"atoms": 20, "thickness_A": 16.4, "surface_cell": {"a": 4.11, "b": 4.11, "gamma": 90.0}}}, "ground_state": {"method": "r²SCAN", "program": "dft", "energy_above_hull_meV_per_atom": 55, "magnetic_order": "none"}, "notes_on_the_results": {"notes": ["The remaining notes are on the crystal's structure and ground state.", "The crystal lies 55 meV per atom above another structure of this formula, one built by analogy with a form of Hf₃AlN, in space group Cmcm."]}, "run_times": {"this_property": ["The learned potential PET-OMat, screening and relaxations of candidate slabs, 3 runs (at most 112 atoms): from 24 s (1 face) to 2.9 min (7 faces) on 16 vCPUs, summing to 4.5 min.", "r²SCAN relaxation in a fixed cell, 5 runs (cell with vacuum): from 38 s (20 atoms, 81 k-points, 6 steps) to 12 min (60 atoms, 28 k-points, 6 steps) on 16 vCPUs, summing to 18 min.", "r²SCAN single point, 6 runs: from 11 s (20 atoms, 196 k-points, cell with vacuum) to 96 s (60 atoms, 60 k-points, cell with vacuum) on 16 vCPUs (AMD EPYC), summing to 3.8 min.", "r²SCAN single point, 3 runs (5 atoms): from 8 s (3,136 k-points) to 17 s (2,800 k-points) on 4 vCPUs (AMD EPYC), summing to 41 s.", "Together these used 7.1 vCPU-hours.", "These runs were for 5 cuts of its faces together."]}}